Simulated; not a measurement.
{"material": "monolayer GaS on TaN(110)", "family": "contacts to monolayer semiconductors", "design": {"channel": "GaS", "contact": "TaN", "face": "(110)"}, "system": "monolayer GaS on TaN(110)", "channel": "GaS", "contact": "TaN", "contact_structure": "rock salt", "contact_face": "(110)", "method": "One unstrained sheet on a slab of the contact, relaxed in r²SCAN+rVV10 by our DFT code, with 0.1 eV of Gaussian smearing, from a structure that the learned potential PET-MAD had chosen and relaxed. The free sheet's HSE06 band edges, with spin–orbit shifts from r²SCAN in VASP, are placed by the electrostatic potential at the sheet's innermost atoms. The values are the cells' weighted mean.", "check_against_measurements": {"summary": "Against published spectra of 18 monolayers on clean conductors (such as those of Bruix et al.), hole barriers were 0.20 eV off (root mean square, and 0.64 at worst), and the change from one channel to another 0.13 eV off, while three monolayer transistors' electron barriers (Xing et al. and Liu et al.) were 0.16 to 0.63 eV under the calculated ones. The change from one contact to another is much less sure: in those spectra it was 0.23 eV off, no better than predicting no change (0.20), and in devices, mostly of thicker flakes that were calculated as one sheet, it was 0.34 eV off against 0.42, a gain that rests on one laboratory's series, with only 5 of 14 large calculated changes measured at half their size or more. One more measured contact gave no result, as its relaxation didn't settle. A later comparison, with one spectrum each of MoSSe, WSSe, PtTe₂, phosphorene, arsenene and PbI₂ (such as that of Sakano et al.), was worse: their hole barriers were 0.38 eV off (0.73 for phosphorene), and a change of channel 0.41 eV, against 0.73 for predicting none. Beyond those, only the dichalcogenides of Mo and W, PtSe₂, InSe and GaSe were compared. The other properties, the metallic compounds and most of the other contacts weren't.", "properties": {"electron barrier": {"bar": "missed, with an error of 0.23 eV in a change of contact in spectra, against 0.20 for predicting no change, though it met the bar in devices and, over all the spectra, for a change of channel", "least_change_taken_as_resolved": "0.45 eV"}, "hole barrier": {"bar": "missed, with an error of 0.23 eV in a change of contact in spectra, against 0.20 for predicting no change, though it met the bar in devices and, over all the spectra, for a change of channel", "least_change_taken_as_resolved": "0.45 eV"}}, "failed": {"a barrier's change between two contacts, against spectra": "an error in a change of 0.23 eV, against a bar of 0.40 and 0.20 for predicting no change, though it beat that against devices"}}, "limits": "This is an ideal, clean and static contact to an undoped sheet, unlike a metal that is evaporated straight onto one. The free sheet's edges are moved rigidly, which leaves out the contact's screening of the gap and the mixing of their states. Barriers read from transistors can be far lower. Only pure Fe, Co and Ni have spin, and no charge density wave is looked for, though a contact's free top layer can relax into one. The sheet can shift one thin slab's work function by up to about 0.3 eV.", "caution": "Some of these results are doubtful; see the notes after them.", "definitions": "The electron barrier is the sheet's conduction edge less the Fermi level, and the hole barrier the Fermi level less its valence edge. The spacing is between the two facing planes of atoms. The work of separation parts the two without letting either relax.", "free_sheet": {"structure": "GaSe type", "lattice_A": [3.576, 3.576], "ionisation_energy_eV": 6.808, "electron_affinity_eV": 3.534}, "values": {"electron_barrier_eV": 1.071, "hole_barrier_eV": 2.203, "work_function_of_slab_underside_eV": 4.425, "vacuum_level_change_on_adding_sheet_eV": 0.249, "rigid_work_of_separation_J_per_m2": 2.387, "spacing_between_outer_planes_A": 2.284}, "cells": [{"contact_thickness": "6 planes", "contact_strains": [0.0189, -0.0017], "area_A2": 55.37, "weight": 0.5, "values": {"electron_barrier_eV": 1.081, "hole_barrier_eV": 2.194, "work_function_of_slab_underside_eV": 4.579, "vacuum_level_change_on_adding_sheet_eV": 0.105, "rigid_work_of_separation_J_per_m2": 2.375, "spacing_between_outer_planes_A": 2.29}, "largest_force_eV_per_A": 0.031, "structure_from_learned_potential": {"cell_A": [[0.0, 6.194, 0.0], [-8.94, -3.097, 0.0], [0.0, 0.0, 28.747]], "symbols": ["Ga", "Ga", "S", "S", "Ga", "Ga", "S", "S", "Ga", "Ga", "S", "S", "Ga", "Ga", "S", "S", "Ga", "Ga", "S", "S", "Ta", "Ta", "Ta", "Ta", "N", "N", "N", "N", "Ta", "Ta", "Ta", "Ta", "N", "N", "N", "N", "Ta", "Ta", "Ta", "Ta", "N", "N", "N", "N", "Ta", "Ta", "Ta", "Ta", "N", "N", "N", "N", "Ta", "Ta", "Ta", "Ta", "N", "N", "N", "N", "Ta", "Ta", "Ta", "Ta", "N", "N", "N", "N"], "positions_A": [[-10.635, 2.37, 20.565], [-10.706, 2.409, 18.041], [-10.655, 4.476, 21.612], [-10.578, 4.569, 17.182], [-7.066, 2.371, 20.557], [-6.989, 2.412, 18.034], [-7.04, 4.474, 21.614], [-7.121, 4.571, 17.168], [-8.845, 5.59, 20.68], [-8.847, 5.635, 18.253], [-8.847, 7.634, 21.747], [-8.849, 7.706, 16.726], [-3.532, 2.463, 20.63], [-3.46, 2.522, 18.158], [-3.467, 4.503, 21.738], [-3.677, 4.56, 16.82], [-5.219, 5.554, 20.633], [-5.297, 5.605, 18.163], [-5.289, 7.602, 21.727], [-5.076, 7.656, 16.835], [0.081, -0.029, 14.558], [-4.412, 0.01, 14.61], [0.08, 3.125, 14.567], [-4.391, 3.092, 14.61], [-2.094, 0.001, 14.624], [-6.594, -0.002, 14.629], [-2.098, 3.094, 14.625], [-6.588, 3.1, 14.635], [-6.408, 1.552, 13.257], [-1.949, 4.644, 13.246], [-6.406, -1.55, 13.254], [-1.926, 1.548, 13.254], [0.328, 4.644, 13.141], [-4.133, -1.548, 13.163], [0.334, 1.549, 13.138], [-4.144, 1.546, 13.167], [-4.47, 0.0, 11.659], [0.0, 3.097, 11.659], [-4.47, 3.097, 11.659], [0.0, 0.0, 11.659], [-6.705, 0.0, 11.599], [-2.235, 3.097, 11.599], [-6.705, 3.097, 11.599], [-2.235, 0.0, 11.599], [-2.235, 4.645, 10.066], [-6.705, -1.548, 10.066], [-2.235, 1.548, 10.066], [-6.705, 1.548, 10.066], [-4.47, -1.548, 10.059], [0.0, 1.548, 10.059], [-4.47, 1.548, 10.059], [0.0, 4.645, 10.059], [0.0, 3.097, 8.371], [-4.47, 3.097, 8.371], [0.0, 0.0, 8.371], [-4.47, 0.0, 8.371], [-2.235, 3.097, 8.571], [-6.705, 3.097, 8.571], [-2.235, 0.0, 8.571], [-6.705, 0.0, 8.571], [-6.705, -1.548, 7.136], [-2.235, 1.548, 7.136], [-6.705, 1.548, 7.136], [-2.235, 4.645, 7.136], [0.0, 1.548, 7.0], [-4.47, 1.548, 7.0], [0.0, 4.645, 7.0], [-4.47, -1.548, 7.0]]}, "structure_after_dft": {"cell_A": [[0.0, 6.194, 0.0], [-8.94, -3.097, 0.0], [0.0, 0.0, 28.747]], "symbols": ["Ga", "Ga", "S", "S", "Ga", "Ga", "S", "S", "Ga", "Ga", "S", "S", "Ga", "Ga", "S", "S", "Ga", "Ga", "S", "S", "Ta", "Ta", "Ta", "Ta", "N", "N", "N", "N", "Ta", "Ta", "Ta", "Ta", "N", "N", "N", "N", "Ta", "Ta", "Ta", "Ta", "N", "N", "N", "N", "Ta", "Ta", "Ta", "Ta", "N", "N", "N", "N", "Ta", "Ta", "Ta", "Ta", "N", "N", "N", "N", "Ta", "Ta", "Ta", "Ta", "N", "N", "N", "N"], "positions_A": [[-11.002, 2.649, 20.465], [-10.864, 2.484, 17.98], [-11.095, 4.726, 21.564], [-10.708, 4.663, 17.196], [-7.737, 2.923, 20.385], [-7.136, 2.455, 17.945], [-7.357, 4.81, 21.786], [-7.434, 4.728, 17.015], [-9.177, 5.883, 20.792], [-8.969, 4.804, 18.706], [-9.284, 7.95, 21.732], [-9.056, 7.862, 16.667], [-3.934, 2.706, 20.52], [-3.647, 2.522, 18.103], [-3.89, 4.784, 21.527], [-3.897, 4.577, 16.821], [-5.704, 5.86, 20.542], [-5.618, 5.709, 18.059], [-5.796, 7.962, 21.454], [-5.077, 7.612, 16.644], [0.036, -0.032, 14.559], [-4.396, 0.023, 14.578], [0.036, 3.141, 14.625], [-4.45, 3.083, 14.577], [-2.139, 0.023, 14.577], [-6.593, 0.008, 14.56], [-2.138, 3.118, 14.589], [-6.612, 3.082, 14.566], [-6.375, 1.537, 13.208], [-1.922, 4.668, 13.243], [-6.376, -1.553, 13.264], [-1.886, 1.583, 13.253], [0.431, 4.618, 13.183], [-4.04, -1.55, 13.169], [0.413, 1.571, 13.186], [-4.053, 1.555, 13.18], [-4.47, 0.0, 11.736], [0.0, 3.097, 11.736], [-4.47, 3.097, 11.736], [0.0, 0.0, 11.736], [-6.705, 0.0, 11.527], [-2.235, 3.097, 11.527], [-6.705, 3.097, 11.527], [-2.235, 0.0, 11.527], [-2.235, 4.645, 9.991], [-6.705, -1.548, 9.991], [-2.235, 1.548, 9.991], [-6.705, 1.548, 9.991], [-4.47, -1.548, 10.155], [0.0, 1.548, 10.155], [-4.47, 1.548, 10.155], [0.0, 4.645, 10.155], [0.0, 3.097, 8.467], [-4.47, 3.097, 8.467], [0.0, 0.0, 8.467], [-4.47, 0.0, 8.467], [-2.235, 3.097, 8.458], [-6.705, 3.097, 8.458], [-2.235, 0.0, 8.458], [-6.705, 0.0, 8.458], [-6.705, -1.548, 7.138], [-2.235, 1.548, 7.138], [-6.705, 1.548, 7.138], [-2.235, 4.645, 7.138], [0.0, 1.548, 7.05], [-4.47, 1.548, 7.05], [0.0, 4.645, 7.05], [-4.47, -1.548, 7.05]]}}, {"contact_thickness": "7 planes", "contact_strains": [0.0189, -0.0017], "area_A2": 55.37, "weight": 0.5, "values": {"electron_barrier_eV": 1.062, "hole_barrier_eV": 2.212, "work_function_of_slab_underside_eV": 4.272, "vacuum_level_change_on_adding_sheet_eV": 0.393, "rigid_work_of_separation_J_per_m2": 2.398, "spacing_between_outer_planes_A": 2.278}, "largest_force_eV_per_A": 0.028, "structure_from_learned_potential": {"cell_A": [[0.0, 6.194, 0.0], [-8.94, -3.097, 0.0], [0.0, 0.0, 30.368]], "symbols": ["Ga", "Ga", "S", "S", "Ga", "Ga", "S", "S", "Ga", "Ga", "S", "S", "Ga", "Ga", "S", "S", "Ga", "Ga", "S", "S", "Ta", "Ta", "Ta", "Ta", "N", "N", "N", "N", "Ta", "Ta", "Ta", "Ta", "N", "N", "N", "N", "Ta", "Ta", "Ta", "Ta", "N", "N", "N", "N", "Ta", "Ta", "Ta", "Ta", "N", "N", "N", "N", "Ta", "Ta", "Ta", "Ta", "N", "N", "N", "N", "Ta", "Ta", "Ta", "Ta", "N", "N", "N", "N", "Ta", "Ta", "Ta", "Ta", "N", "N", "N", "N"], "positions_A": [[-9.716, 2.456, 22.253], [-9.795, 2.511, 19.78], [-9.782, 4.505, 23.345], [-9.569, 4.565, 18.453], [-6.189, 2.372, 22.187], [-6.263, 2.412, 19.662], [-6.209, 4.477, 23.234], [-6.133, 4.57, 18.795], [-8.024, 5.56, 22.249], [-7.95, 5.623, 19.777], [-7.962, 7.599, 23.358], [-8.174, 7.664, 18.433], [-2.62, 2.373, 22.181], [-2.542, 2.416, 19.657], [-2.596, 4.475, 23.238], [-2.678, 4.572, 18.782], [-4.4, 5.59, 22.299], [-4.403, 5.635, 19.87], [-4.402, 7.633, 23.368], [-4.403, 7.709, 18.351], [0.034, 0.01, 16.242], [-4.409, 0.03, 16.198], [0.056, 3.091, 16.24], [-4.406, 3.066, 16.187], [-2.143, -0.003, 16.243], [-6.587, -0.003, 16.236], [-2.136, 3.099, 16.248], [-6.582, 3.099, 16.234], [-6.445, 1.548, 14.852], [-1.963, 4.643, 14.86], [-6.423, -1.549, 14.861], [-1.964, 1.551, 14.862], [0.312, 4.646, 14.8], [-4.16, -1.547, 14.778], [0.303, 1.545, 14.803], [-4.167, 1.546, 14.778], [-4.47, 0.0, 13.327], [0.0, 3.097, 13.327], [-4.47, 3.097, 13.327], [0.0, 0.0, 13.327], [-6.705, 0.0, 13.15], [-2.235, 3.097, 13.15], [-6.705, 3.097, 13.15], [-2.235, 0.0, 13.15], [-2.235, 4.645, 11.537], [-6.705, -1.548, 11.537], [-2.235, 1.548, 11.537], [-6.705, 1.548, 11.537], [-4.47, -1.548, 11.792], [0.0, 1.548, 11.792], [-4.47, 1.548, 11.792], [0.0, 4.645, 11.792], [0.0, 3.097, 10.198], [-4.47, 3.097, 10.198], [0.0, 0.0, 10.198], [-4.47, 0.0, 10.198], [-2.235, 3.097, 9.975], [-6.705, 3.097, 9.975], [-2.235, 0.0, 9.975], [-6.705, 0.0, 9.975], [-6.705, -1.548, 8.389], [-2.235, 1.548, 8.389], [-6.705, 1.548, 8.389], [-2.235, 4.645, 8.389], [0.0, 1.548, 8.64], [-4.47, 1.548, 8.64], [0.0, 4.645, 8.64], [-4.47, -1.548, 8.64], [-4.47, 3.097, 7.154], [0.0, 0.0, 7.154], [-4.47, 0.0, 7.154], [0.0, 3.097, 7.154], [-6.705, 3.097, 7.0], [-2.235, 0.0, 7.0], [-6.705, 0.0, 7.0], [-2.235, 3.097, 7.0]]}, "structure_after_dft": {"cell_A": [[0.0, 6.194, 0.0], [-8.94, -3.097, 0.0], [0.0, 0.0, 30.368]], "symbols": ["Ga", "Ga", "S", "S", "Ga", "Ga", "S", "S", "Ga", "Ga", "S", "S", "Ga", "Ga", "S", "S", "Ga", "Ga", "S", "S", "Ta", "Ta", "Ta", "Ta", "N", "N", "N", "N", "Ta", "Ta", "Ta", "Ta", "N", "N", "N", "N", "Ta", "Ta", "Ta", "Ta", "N", "N", "N", "N", "Ta", "Ta", "Ta", "Ta", "N", "N", "N", "N", "Ta", "Ta", "Ta", "Ta", "N", "N", "N", "N", "Ta", "Ta", "Ta", "Ta", "N", "N", "N", "N", "Ta", "Ta", "Ta", "Ta", "N", "N", "N", "N"], "positions_A": [[-10.166, 2.769, 22.146], [-10.094, 2.597, 19.665], [-10.257, 4.869, 23.062], [-9.568, 4.526, 18.267], [-6.528, 2.667, 22.076], [-6.397, 2.496, 19.595], [-6.621, 4.74, 23.181], [-6.247, 4.672, 18.796], [-8.396, 5.815, 22.132], [-8.119, 5.62, 19.715], [-8.354, 7.893, 23.138], [-8.382, 7.682, 18.415], [-3.257, 2.923, 21.992], [-2.677, 2.459, 19.556], [-2.883, 4.816, 23.385], [-2.98, 4.727, 18.624], [-4.707, 5.89, 22.394], [-4.517, 4.798, 20.314], [-4.808, 7.958, 23.336], [-4.594, 7.862, 18.283], [0.051, 0.014, 16.204], [-4.475, 0.036, 16.257], [-0.012, 3.081, 16.203], [-4.442, 3.066, 16.178], [-2.123, -0.002, 16.176], [-6.617, 0.021, 16.202], [-2.153, 3.073, 16.185], [-6.61, 3.121, 16.188], [-6.4, 1.581, 14.836], [-1.918, 4.625, 14.853], [-6.371, -1.511, 14.84], [-1.914, 1.521, 14.797], [0.373, 4.643, 14.798], [-4.107, -1.524, 14.819], [0.354, 1.55, 14.814], [-4.112, 1.513, 14.82], [-4.47, 0.0, 13.361], [0.0, 3.097, 13.361], [-4.47, 3.097, 13.361], [0.0, 0.0, 13.361], [-6.705, 0.0, 13.188], [-2.235, 3.097, 13.188], [-6.705, 3.097, 13.188], [-2.235, 0.0, 13.188], [-2.235, 4.645, 11.585], [-6.705, -1.548, 11.585], [-2.235, 1.548, 11.585], [-6.705, 1.548, 11.585], [-4.47, -1.548, 11.794], [0.0, 1.548, 11.794], [-4.47, 1.548, 11.794], [0.0, 4.645, 11.794], [0.0, 3.097, 10.247], [-4.47, 3.097, 10.247], [0.0, 0.0, 10.247], [-4.47, 0.0, 10.247], [-2.235, 3.097, 9.984], [-6.705, 3.097, 9.984], [-2.235, 0.0, 9.984], [-6.705, 0.0, 9.984], [-6.705, -1.548, 8.37], [-2.235, 1.548, 8.37], [-6.705, 1.548, 8.37], [-2.235, 4.645, 8.37], [0.0, 1.548, 8.67], [-4.47, 1.548, 8.67], [0.0, 4.645, 8.67], [-4.47, -1.548, 8.67], [-4.47, 3.097, 7.208], [0.0, 0.0, 7.208], [-4.47, 0.0, 7.208], [0.0, 3.097, 7.208], [-6.705, 3.097, 6.988], [-2.235, 0.0, 6.988], [-6.705, 0.0, 6.988], [-2.235, 3.097, 6.988]]}}], "notes_on_the_results": {"notes": ["in the first cell, the atoms of the sheet's lowest plane lie from 2.07 to 2.62 Å over the contact's top plane, and the barriers are means over places that differ by up to 0.36 eV", "in the second cell, the atoms of the sheet's lowest plane lie from 2.07 to 2.60 Å over the contact's top plane, and the barriers are means over places that differ by up to 0.38 eV", "a bond in the sheet has changed by over 10%, so the barriers only say where the free sheet's edges would lie"]}, "run_times": ["starting structure from the learned potential PET-MAD, 2 runs (68 to 76 atoms): 59 to 76 s each on 16 vCPUs (AMD EPYC).", "r²SCAN+rVV10 relaxation in our DFT code, 2 runs (68 to 76 atoms): 1,565 to 2,014 s each on 16 vCPUs (Intel Xeon).", "r²SCAN+rVV10 single point in our DFT code, 2 runs (68 to 76 atoms): 58 to 78 s each on 60 vCPUs (AMD EPYC).", "r²SCAN+rVV10 single points on the whole and its two parts in our DFT code, 2 runs (68 to 76 atoms): 173 to 227 s each on 16 vCPUs (Intel Xeon)."]}